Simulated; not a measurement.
{"formula": "FeAl4O7", "space_group": "Cmcm", "property": "relaxed structure and formation energy", "method": {"name": "r²SCAN+U (U = 2.5 eV on Fe)", "program": "dft", "known_error": "On oxides and halides with a U in our tests, it missed measured formation enthalpies by 0.03 eV per atom and volumes by 1% on average. Its competing phases and elements may have used any of our builds. Put on one zero, their energies agreed within 0.13 meV per atom in nine of ten, but about one magnetic run in fifty ended in another state."}, "notes": ["A learned potential took the relaxation's first steps, and DFT finished it. No distortion of lower symmetry was looked for, except any that an order of spins or orbitals brings, so the crystal may be unstable against one.", "The hull is built from a list of measured and predicted phases of these elements, in the same method. Most of those were relaxed by a learned potential and then loosely by DFT, which in a few left the potential's cell as it was.", "The energies of the metals with a U, and of O₂, F₂ and Cl₂, each have a shift that is fitted to measured formation enthalpies.", "A label such as Al1 counts that element's sites, in the structure's order.", "The formation energy is relative to Fe's fitted energy, fcc Al and O₂'s fitted energy.", "Our list of phases has no other structure of this formula, so none was compared.", "Its gap is called direct or indirect in the zone of the magnetic cell, which is twice as large as the crystal's primitive cell and folds its bands.", "In our tests on oxides, the gap in r²SCAN with a U missed measured ones by 0.5 eV on average, and was about as often too wide as too narrow.", "r²SCAN+U can choose the wrong magnetic order, or give one to a crystal that really has none."], "caution": "Some of these results are doubtful; see the notes after them.", "values": {"formation_energy_eV_per_atom": -3.003, "energy_above_hull_meV_per_atom": 81, "band_gap_eV": 2.59, "gap_is_direct": true, "least_direct_gap_eV": 2.59, "density_g_per_cm3": 3.34, "volume_Å3_per_atom": 11.42, "magnetic_order": "antiferromagnetic", "kind_of_order_is_decided_in_this_method": true, "net_moment_μB_per_formula_unit": 0.0, "dimensions_of_bonding": 3, "is_polar": false, "nearest_neighbours_Å": {"Al–O": 1.74, "Fe–O": 2.07}, "neighbours": {"Fe": "5 O (1 at 2.07 and 4 at 2.16 Å) [FeO₅ square pyramid]", "Al1": "4 O (2 at 1.74 and 2 at 1.79 Å) [AlO₄ tetrahedron, angles 106 to 113°]", "Al2": "4 O (1 at 1.74, 2 at 1.75 and 1 at 1.80 Å) [AlO₄ tetrahedron]", "O1": "2 Al at 1.74 Å (112° apart) and 1 Fe at 2.07 Å", "O2": "3 Al (2 at 1.79 and 1 at 1.80 Å)", "O3": "2 Al at 1.74 and 1.75 Å (122° apart) and 1 Fe at 2.16 Å"}, "shortest_distances_of_other_pairs_Å": {"Al–Al": 2.87, "Fe–Al": 3.35}, "lowest_mixture_of_other_formulas": [{"formula": "FeAl2O4", "space_group": "I4_1/amd", "share_of_atoms": 0.583, "formation_energy_eV_per_atom": -2.86, "structure_is_from": "the Materials Project"}, {"formula": "Al2O3", "space_group": "R-3c", "share_of_atoms": 0.417, "formation_energy_eV_per_atom": -3.397, "structure_is_from": "the Materials Project"}], "energy_above_that_mixture_meV_per_atom": 81}, "structure": {"cell": {"a": 12.672, "b": 7.267, "c": 5.954}, "sites": [["Fe", "4c", 0, 0.2601, 0.25], ["Al", "8e", 0.3076, 0, 0], ["Al", "8g", 0.1134, 0.8404, 0.25], ["O", "4c", 0, 0.975, 0.25], ["O", "8g", 0.2301, 0.9805, 0.25], ["O", "16h", 0.1155, 0.3013, 0.5116]], "relaxed_in": "r²SCAN+U (U = 2.5 eV on Fe)", "before_relaxation": {"source": "a calculated one from the Alexandria database", "space_group": "Cmcm", "cell": {"a": 12.759, "b": 7.425, "c": 6.016}, "sites": [["Fe", "4c", 0, 0.241, 0.25], ["Al", "8e", 0.3066, 0, 0], ["Al", "8g", 0.1144, 0.8335, 0.25], ["O", "4c", 0, 0.968, 0.25], ["O", "8g", 0.2286, 0.9791, 0.25], ["O", "16h", 0.1168, 0.3036, 0.5109]]}}, "notes_on_the_results": {"notes": ["In a separate calculation of its elastic constants at 0 K, a strain lowered the structure's energy, so it came out mechanically unstable. These values are for it undistorted.", "Through its 5 O, Fe shares corners with 10 Al. Through its 4 O, Al1 shares corners with 2 Fe and 6 Al (Al–O–Al 113 to 122°). Through its 4 O, Al2 shares corners with 3 Fe and 5 Al (Al–O–Al 112 to 122°).", "Occupations of the d shells' natural orbitals, out of 1 for each spin, with U = 2.5 eV on Fe: Fe, majority 1.00 × 3, 0.99 × 2 and minority 0.99, 0.10, 0.06, 0.03 × 2.", "The electrons with a U may settle in several states, and this is the lowest that a search found in this cell."]}, "run_times": {"relaxation_and_ground_state": ["The learned potential PET-OMat, first guess at the structure, which DFT may not use (24 atoms): 9 s on 4 vCPUs (AMD EPYC).", "r²SCAN+U single point (24 atoms, 32 k-points, spin-polarised): 43 s on 4 vCPUs (AMD EPYC).", "r²SCAN+U search for the lowest filling of the orbitals, 2 runs (spin-polarised, light settings): 29 s (48 atoms, 2×2×2 k-mesh) and 5.8 min (24 atoms, 12 k-points) on 4 vCPUs.", "r²SCAN+U single point, 11 runs: from 7 s (24 atoms, 24 k-points, light settings) to 28 s (48 atoms, 12 k-points, spin-polarised, light settings) on 4 vCPUs (AMD EPYC), summing to 3.2 min.", "r²SCAN+U single point, 11 runs (spin-polarised): from 9 s (48 atoms, 16 k-points, light settings) to 54 s (48 atoms, 128 k-points) on 16 vCPUs, summing to 3.7 min.", "r²SCAN+U relaxation (24 atoms, 32 k-points, spin-polarised, 5 steps): 15 s on 16 vCPUs (AMD EPYC).", "r²SCAN+U single point with band energies, 2 runs (48 atoms, 128 k-points, spin-polarised): 45 s (bands at 15 k-points) and 55 s (bands at 51 k-points) on 16 vCPUs (AMD EPYC).", "Together these used 2.2 vCPU-hours."]}}